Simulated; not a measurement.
{"formula": "SrCl2F8", "space_group": "I422", "property": "spin–orbit splittings at the band edges", "method": {"name": "r²SCAN with spin–orbit coupling", "program": "dft", "known_error": "In our tests on 11 semiconductors with no atom heavier than tellurium, r²SCAN's split-off energies were typically 5% under the measured ones (in Carrier and Wei, arXiv:cond-mat/0403409), while its gaps are usually too narrow, and its spin splittings have had only one test against measurement (Sakano et al., arXiv:1205.3005)."}, "notes": ["The bands, and so the gap, were made self-consistent with spin–orbit coupling, with no atom moved.", "Coordinates of k are in the reciprocal axes of the conventional cell.", "The remaining notes are on the crystal's structure and ground state.", "The gap of a halide in r²SCAN is typically 25 to 35% too narrow, by our tests."], "values": {"r²SCAN_gap_without_the_coupling_eV": 3.91, "r²SCAN_gap_with_the_coupling_eV": 3.91, "valence_top_at": "near k = (0, 0, 0.42)", "conduction_bottom_at": "zone-boundary point k = (0, 0, 1)", "valence_spin_splitting_meV": 3, "conduction_spin_splitting_meV": 0, "conduction_spin_splitting_coefficient_α_eV_Å": "under 0.05"}, "structure": {"cell": {"a": 5.768, "c": 10.531}, "sites": [["Sr", "2a", 0, 0, 0], ["Cl", "4d", 0, 0.5, 0.25], ["F", "16k", 0.1526, 0.3384, 0.8722]], "relaxed_in": "r²SCAN", "starting_structure": "a calculated one from the Alexandria database"}, "ground_state": {"method": "r²SCAN", "program": "dft", "energy_above_hull_meV_per_atom": 33, "magnetic_order": "none"}, "notes_on_the_results": {"notes": ["Without the coupling, neither edge is a threefold level that lies clear of the other bands, so no split-off energy is given.", "Spins at the valence edge: the band's two branches lie 3.1 meV apart. The edge is a valley away from the k-points at which time reversal makes them meet, so it has no linear coefficient.", "Spins at the conduction edge: the band's two branches lie within 1 meV of each other. Near the zone-boundary point k = (0, 0, 1) they have no splitting that is linear in k, or one with a coefficient under 0.05 eV Å. The fit gives about 0.021, which is too small to be resolved here."]}, "run_times": {"this_property": ["r²SCAN+SOC single point with band energies (11 atoms, 75 k-points, with a search for the band edges over many further k-points): 27 s on 16 vCPUs (Intel Xeon)."]}}